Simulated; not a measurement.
{"formula": "CsB3O5", "space_group": "P2_12_12_1", "property": "relaxed structure and ground state", "method": {"name": "LDA", "program": "dft", "in_general": "The crystal is relaxed with density functional theory in a plane-wave PAW code, using LDA, the local density approximation, with spin. DFT starts from a learned potential's guess (PET-MAD or PET-OMat) where that lies near the starting structure, and from the starting structure too where the guess goes far. A few collinear magnetic orders are tried wherever a moment survives, and the relaxation keeps the starting symmetry unless such an order lowers it. All this is at 0 K, for perfectly ordered crystals, without zero-point energy, spin–orbit coupling, a Hubbard U or long-range dispersion forces.", "caveats": ["Its PAW files were made for PBE, and in tests two programs' LDA formation energies typically differed by 0.01 eV per atom, and by 0.02 in oxides."]}, "structure": {"cell": {"a": 5.593, "b": 8.252, "c": 9.934}, "sites": [["Cs", "4a", -0.0039, 0.2246, 0.1289], ["B", "4a", 0.0378, 0.928, 0.8068], ["B", "4a", 0.0847, 0.1455, 0.6437], ["B", "4a", 0.2193, 0.6205, 0.0372], ["O", "4a", 0.0557, 0.7676, 0.7843], ["O", "4a", 0.0723, 0.5522, 0.9456], ["O", "4a", 0.133, 0.4881, 0.6054], ["O", "4a", 0.186, 0.0315, 0.74], ["O", "4a", 0.2799, 0.2201, 0.5688]], "relaxed_in": "LDA", "starting_structure": "a measured one from the Crystallography Open Database", "before_relaxation": {"space_group": "P2_12_12_1", "cell": {"a": 6.213, "b": 8.521, "c": 9.17}, "sites": [["Cs", "4a", 0.0196, 0.2412, 0.1293], ["B", "4a", 0.0288, 0.9247, 0.8051], ["B", "4a", 0.0755, 0.149, 0.6477], ["B", "4a", 0.2342, 0.629, 0.0306], ["O", "4a", 0.0376, 0.772, 0.7672], ["O", "4a", 0.0857, 0.5656, 0.9435], ["O", "4a", 0.127, 0.4786, 0.5974], ["O", "4a", 0.1679, 0.0306, 0.7449], ["O", "4a", 0.248, 0.2147, 0.5589]]}}, "values": {"volume_Å3_per_atom": 12.74, "density_g_per_cm3": 3.55, "formation_energy_eV_per_atom": -2.709, "band_gap_eV": 5.67, "least_direct_gap_eV": 5.71, "magnetic_order": "none"}, "measured": ["Measured at an unlisted temperature: a = 6.213 Å, b = 8.521 Å and c = 9.170 Å (Krogh-Moe, Acta Crystallographica B, 1974; COD 2105428). The relaxed volume is 5.6% smaller. In the measured cell, the relaxed fractional coordinates put every atom within 0.23 Å of its measured place."], "notes_on_the_results": {"notes": ["Relaxed CsB₃O₅: space group P2_12_12_1, 36 atoms in the primitive cell, 12.74 Å³ per atom, 3.55 g/cm³", "Neighbours: Cs has 9 O at 2.95 to 3.45 Å [1 more O at 3.76 Å]. B1 and B3 have 3 O at 1.35 to 1.39 Å. B2 has 4 O (3 at 1.46 and 1 at 1.47 Å). O1 has 2 B at 1.35 and 1.46 Å (124° apart) and 2 Cs at 2.95 and 3.45 Å. O2 and O3 have 2 B at 1.35 to 1.47 Å (119 to 124° apart) and 2 Cs at 3.12 to 3.37 Å. O4 has 2 B at 1.36 and 1.46 Å (119° apart) and 2 Cs at 2.96 and 2.97 Å. O5 has 2 B at 1.35 and 1.46 Å (122° apart) and 1 Cs at 3.27 Å. The shortest Cs–B distance is 3.39 Å and Cs–Cs 3.82 Å.", "Formation energy: −2.709 eV per atom, from bcc Cs (space group Im-3m), α-rhombohedral B (space group R-3m) and O₂ molecules.", "Magnetism: no moments survive from a start with parallel spins.", "Band gap (LDA): 5.67 eV, indirect, from a point near k = (0, 0.33, 0) to Γ. At their nearest, the two edges' k-points lie 0.25 Å⁻¹ apart. The least direct gap is 5.71 eV, at Γ. Here k is in the reciprocal axes of the conventional cell."]}, "run_times": {"this_calculation": ["The learned potential PET-MAD, first guess at the structure, which DFT may not use (36 atoms): 16 s on 4 vCPUs (Intel Xeon).", "LDA single point, 2 runs (36 atoms): 28 s (90 k-points) and 31 s (24 k-points, spin-polarised) on 4 vCPUs (AMD EPYC).", "LDA relaxation, 2 runs (36 atoms, 24 k-points): 6 s (2 steps) and 26 s (11 steps) on 16 vCPUs.", "LDA single point with band energies (36 atoms, 24 k-points, bands at 58 k-points): 18 s on 16 vCPUs (AMD EPYC).", "LDA single point with band energies (36 atoms, 24 k-points, bands at 11 k-points): 15 s on 4 vCPUs (AMD EPYC).", "Together these used 19 vCPU-minutes."]}}